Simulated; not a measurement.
{"formula": "Nb2Ru3Si2", "space_group": "R3m", "property": "quasiparticle band gap", "method": {"name": "G₀W₀ from HSE06, without phonons or spin–orbit coupling, but for the values that name the coupling", "program": "dft", "known_error": "In our tests on six compounds of Fe, Ni or Ru without moments, G₀W₀ from HSE06 was always wider than the measured gap, by 0.1 to 0.9 eV."}, "notes": ["For the gap with spin–orbit coupling, each band edge is moved as the coupling moves it in r²SCAN.", "The DFT code gives the quasiparticle levels, and our own scripts extrapolate them in plane waves and k-points and interpolate them onto a denser mesh of k-points.", "Coordinates of k are in the reciprocal axes of the conventional cell."], "caution": "Some of these results are doubtful; see the notes after them.", "values": {"band_gap_eV": 0.4, "gap_type": "indirect", "valence_top_at": "Γ", "conduction_bottom_at": "zone-boundary point k = (0, 0.5, 1)", "least_direct_gap_eV": 0.9, "least_direct_gap_at": "zone-boundary point k = (0, 0.5, 1)", "numerical_error_eV": 0.06, "quasiparticle_weight_at_valence_top": 0.78, "quasiparticle_weight_at_conduction_bottom": 0.78, "gap_between_the_same_states_in_HSE06_eV": 0.68, "gap_between_the_same_states_with_bare_exchange_eV": 5.7, "band_gap_with_spin_orbit_eV": 0.38, "least_direct_gap_with_spin_orbit_eV": 0.9}, "structure": {"cell": {"a": 4.24, "c": 20.675}, "sites": [["Nb", "3a", 0, 0, 0], ["Nb", "3a", 0, 0, 0.4889], ["Ru", "3a", 0, 0, 0.1217], ["Ru", "3a", 0, 0, 0.6185], ["Ru", "3a", 0, 0, 0.871], ["Si", "3a", 0, 0, 0.2504], ["Si", "3a", 0, 0, 0.7412]], "relaxed_in": "r²SCAN", "starting_structure": "a calculated one from the Open Quantum Materials Database"}, "ground_state": {"method": "r²SCAN", "program": "dft", "energy_above_hull_meV_per_atom": 45, "band_gap_eV": 0.24, "magnetic_order": "none"}, "notes_on_the_results": {"notes": ["Those differ slightly, which adds to the error of any difference between the runs, and can by itself fail a check.", "On 108 k-points, with the screening and the empty bands cut off at 100 eV, G₀W₀'s gap is an unconverged 0.30 eV. Extrapolating the mesh, from 49 and 108 points, changes that by −0.01 eV. Extrapolating the basis, by runs with harder PAW files and cutoffs of up to 400 eV on a coarser mesh, and by a remainder that is fitted to higher cutoffs in small cells, changes it by +0.11 eV. The numerical error is about ±0.06 eV, mostly from the basis."]}, "run_times": {"this_property": ["G₀W₀@HSE06 quasiparticle energies with their ground state, 2 runs (7 atoms, 285 bands, 100 eV screening cutoff): 9 s (4 k-points) and 87 s (49 k-points) on 4 vCPUs (Intel Xeon).", "G₀W₀@HSE06 quasiparticle energies with their ground state (7 atoms, 108 k-points, 285 bands, 100 eV screening cutoff): 30 s on 16 vCPUs (Intel Xeon).", "G₀W₀@HSE06 quasiparticle energies with their ground state, 3 runs (7 atoms, 4 k-points): from 72 s (1,063 bands, 260 eV screening cutoff) to 7.0 min (1,990 bands, 400 eV screening cutoff) on 16 vCPUs, summing to 9.6 min.", "r²SCAN single point with band energies (7 atoms, 242 k-points, bands at 21 k-points): 10 s on 4 vCPUs (Intel Xeon).", "r²SCAN+SOC single point with band energies (7 atoms, 196 k-points, with a search for the band edges over many further k-points): 14 s on 16 vCPUs (Intel Xeon).", "Together these used 2.9 vCPU-hours."]}}